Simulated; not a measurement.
{"material": "amorphous Ti₅₇La₂₈Bi₉Pb₆ oxide", "family": "optical oxide films and glasses", "design": {"base": "Ti", "second": "La", "second_percent": 28, "third": "Pb", "third_percent": 6, "fourth": "Bi", "fourth_percent": 9}, "nominal_atomic_percent": {"Bi": 3.27, "La": 10.16, "O": 63.7, "Pb": 2.18, "Ti": 20.69}, "method": "One cell of this glass, which learned potentials quenched from the melt and DFT then relaxed. One cell's values scatter about the glass's. Springs kept the hot anions from pairing. So fast a quench leaves more disorder than a real glass has, and the composition may really crystallise or unmix. VASP then calculated the cells in r²SCAN+rVV10 at one k-point, without spin. A cell counts as relaxed if no force is over 0.15 eV/Å. A learned potential proposes how the ions follow a strain or a field, and directions in which it slides are pinned. That can leave one cell's modulus a fifth too high. The moduli are Voigt's averages, an upper bound. Neighbours are counted within 1.32 times the cation's usual distance to its three nearest anions, and their means are over the cations. The mean bond length averages each kind of bond's median. The formation energy is from the elements' crystals and molecules, whose runs had their own cutoff and k-meshes, with no correction. The electrons' responses are plain r²SCAN's. The spectrum is of independent electrons on a finer mesh, with the empty bands raised by HSE06's shift. Tauc's line is fitted where α is 30,000 to 200,000 per cm, and no gap is given where it ends well below the cells' lowest transitions. The index is at 633 nm, from ε∞ in a finite field, with that spectrum's dispersion.", "check_against_measurements": {"summary": "Against measurements on dense films and bulk glasses of oxides and oxynitrides, this method's mean error, and its root-mean-square error in a change, were: density 1% low and 5% (45 cases); Young's modulus 18% low and 21% (29 cases); index 1% high and 3% (34 cases); dielectric constant κ 3% low and 37% (76 cases); Tauc gap 13% low and 23% (31 cases, and 1 with no value). Over amorphous materials of all sorts, they were 1% high and 2% for 50 bond lengths, and 1% high and 13% for 53 coordination numbers. No formation energy or thermal conductivity was compared.", "properties": {"density": {"bar": "met", "least_change_taken_as_resolved": "12%"}, "Young's modulus": {"bar": "missed, with an error in a change of 21% (23% among films), against a bar of 11% and 64% for predicting no change", "least_change_taken_as_resolved": "26%"}, "refractive index": {"bar": "missed, with an error in a change of 4.1% among films, against a bar of 3.5% and 19% for predicting no change", "least_change_taken_as_resolved": "7%"}, "dielectric constant κ": {"bar": "missed, with an error in a change of 37% (45% among films), against a bar of 15% and 90% for predicting no change", "least_change_taken_as_resolved": "57%"}, "Tauc gap": {"bar": "missed, with an error in a change of 23%, against a bar of 9% and 39% for predicting no change", "least_change_taken_as_resolved": "26%"}, "mean bond length": {"bar": "missed, with an error in a change of 2.7% among films, against a bar of 2% and 22% for predicting no change", "least_change_taken_as_resolved": "4%"}, "mean coordination number": {"bar": "missed, with an error in a change of 13% (15% among films), against a bar of 10% and 69% for predicting no change", "least_change_taken_as_resolved": "17%"}}}, "atoms_in_the_cell": {"Bi": 3, "La": 11, "O": 65, "Pb": 2, "Ti": 21}, "density_g_per_cm3": 5.439, "youngs_modulus_gpa": 76.224, "mean_coordination": 6.108, "mean_bond_length_angstrom": 2.201, "formation_energy_ev_per_atom": -3.271, "bulk_modulus_gpa": 86.006, "shear_modulus_gpa": 28.183, "failures": [], "structure_from_the_learned_potential": {"cubic_cell_side_angstrom": 11.195, "positions_angstrom": {"Bi": [[8.196, 1.4, 10.349], [4.779, 6.844, 8.847], [2.952, 0.017, 4.144]], "La": [[4.993, 0.82, 7.205], [7.208, 4.386, 6.796], [10.511, 9.227, 0.823], [2.543, 8.399, 6.369], [3.276, 3.517, 3.245], [1.141, 6.306, 9.16], [6.581, 9.431, 0.701], [8.624, 1.094, 6.784], [8.264, 6.17, 10.262], [6.757, 9.078, 5.162], [5.141, 3.282, 9.885]], "O": [[7.311, 9.783, 2.95], [4.05, 9.929, 7.562], [5.898, 7.419, 3.091], [5.43, 10.956, 4.754], [1.424, 3.519, 1.594], [1.933, 10.584, 10.719], [7.395, 10.553, 9.921], [10.397, 10.728, 10.06], [9.126, 5.718, 7.306], [4.343, 8.169, 1.094], [3.032, 5.959, 2.03], [3.616, 10.855, 2.111], [2.197, 4.254, 5.197], [10.027, 1.318, 3.195], [6.641, 1.911, 8.703], [0.866, 10.271, 5.406], [4.759, 7.692, 5.566], [7.139, 6.085, 5.137], [10.901, 1.694, 6.18], [6.894, 2.887, 0.301], [6.257, 5.704, 0.836], [10.202, 9.741, 3.172], [8.45, 7.935, 0.713], [0.148, 8.217, 10.081], [1.07, 3.859, 7.929], [0.656, 1.409, 8.751], [1.643, 1.588, 3.482], [6.416, 5.098, 8.965], [2.309, 3.18, 10.177], [10.366, 4.981, 9.605], [4.401, 10.09, 10.624], [9.249, 2.76, 8.415], [6.486, 2.15, 5.808], [0.424, 0.512, 1.221], [8.622, 11.046, 1.091], [7.722, 4.107, 2.759], [4.241, 3.808, 0.899], [3.552, 1.033, 9.131], [9.075, 8.442, 8.806], [5.411, 2.478, 2.709], [4.879, 4.878, 5.894], [7.374, 7.875, 7.163], [7.6, 1.39, 3.371], [1.397, 10.082, 8.145], [0.006, 7.805, 7.436], [2.179, 7.813, 4.178], [3.847, 3.275, 7.768], [10.182, 10.468, 7.199], [9.451, 8.112, 5.324], [4.016, 1.801, 4.724], [2.965, 8.197, 9.232], [2.724, 6.193, 7.277], [10.659, 2.348, 10.823], [0.115, 6.41, 2.657], [8.825, 3.215, 5.259], [10.485, 3.665, 2.855], [6.411, 8.062, 9.769], [2.354, 1.17, 6.793], [9.455, 5.331, 0.935], [6.965, 10.463, 7.247], [8.748, 10.744, 4.99], [3.572, 5.544, 10.132], [1.645, 8.704, 1.515], [5.115, 5.07, 3.156], [1.097, 5.617, 0.223]], "Pb": [[11.131, 3.996, 5.865], [8.405, 6.571, 2.704]], "Ti": [[1.79, 7.228, 2.59], [0.475, 0.671, 10.538], [3.178, 10.039, 9.204], [2.357, 2.227, 8.441], [3.221, 4.594, 6.604], [5.462, 6.243, 4.67], [7.363, 9.241, 8.61], [11.083, 4.971, 1.527], [0.34, 1.955, 2.313], [0.698, 0.356, 6.846], [6.21, 3.831, 1.752], [10.253, 9.723, 5.005], [5.88, 1.464, 4.242], [8.639, 11.014, 2.903], [8.876, 2.852, 3.531], [4.917, 6.54, 1.808], [3.159, 9.718, 0.83], [10.96, 9.265, 8.629], [2.62, 4.459, 0.225], [10.779, 3.293, 9.19], [9.199, 7.44, 7.07]]}}, "structure_relaxed_by_dft": {"cubic_cell_side_angstrom": 11.21, "positions_angstrom": {"Bi": [[8.137, 1.417, 10.311], [4.778, 6.866, 8.83], [2.963, 0.018, 4.165]], "La": [[4.997, 0.812, 7.196], [7.182, 4.437, 6.758], [10.521, 9.247, 0.821], [2.528, 8.423, 6.402], [3.278, 3.525, 3.262], [1.15, 6.317, 9.163], [6.597, 9.421, 0.73], [8.632, 1.116, 6.766], [8.252, 6.178, 10.278], [6.77, 9.073, 5.182], [5.107, 3.319, 9.891]], "O": [[7.307, 9.795, 2.98], [4.064, 9.924, 7.581], [5.855, 7.456, 3.074], [5.438, 10.985, 4.779], [1.466, 3.53, 1.602], [1.963, 10.604, 10.738], [7.38, 10.563, 9.943], [10.458, 10.739, 10.079], [9.124, 5.716, 7.289], [4.328, 8.161, 1.083], [3.009, 5.974, 2.049], [3.643, 10.849, 2.134], [2.182, 4.247, 5.212], [10.035, 1.329, 3.145], [6.657, 1.899, 8.717], [0.847, 10.308, 5.419], [4.743, 7.726, 5.564], [7.112, 6.138, 5.104], [10.934, 1.726, 6.202], [6.849, 2.902, 0.284], [6.318, 5.731, 0.865], [10.2, 9.726, 3.16], [8.47, 7.941, 0.701], [0.133, 8.211, 10.087], [1.085, 3.86, 7.992], [0.692, 1.399, 8.789], [1.657, 1.584, 3.453], [6.413, 5.107, 8.946], [2.421, 3.167, 10.2], [10.355, 4.981, 9.596], [4.412, 10.073, 10.65], [9.291, 2.666, 8.497], [6.492, 2.174, 5.815], [0.424, 0.476, 1.234], [8.644, 10.981, 1.109], [7.732, 4.086, 2.755], [4.283, 3.888, 0.914], [3.603, 1.027, 9.146], [9.086, 8.486, 8.796], [5.405, 2.473, 2.711], [4.863, 4.908, 5.88], [7.365, 7.85, 7.211], [7.617, 1.392, 3.406], [1.415, 10.074, 8.154], [0.0, 7.824, 7.441], [2.113, 7.816, 4.204], [3.863, 3.268, 7.755], [10.215, 10.551, 7.281], [9.405, 8.145, 5.346], [4.02, 1.809, 4.75], [2.959, 8.197, 9.237], [2.749, 6.203, 7.29], [10.821, 2.407, 10.9], [0.083, 6.451, 2.594], [8.844, 3.231, 5.266], [10.522, 3.682, 2.864], [6.424, 8.058, 9.791], [2.367, 1.156, 6.825], [9.458, 5.297, 0.919], [7.001, 10.469, 7.247], [8.811, 10.775, 4.992], [3.597, 5.56, 10.134], [1.651, 8.726, 1.52], [5.121, 5.081, 3.15], [1.093, 5.592, 0.191]], "Pb": [[11.128, 4.036, 5.896], [8.398, 6.563, 2.686]], "Ti": [[1.768, 7.245, 2.597], [0.513, 0.669, 10.583], [3.199, 10.044, 9.227], [2.383, 2.196, 8.451], [3.22, 4.594, 6.609], [5.428, 6.284, 4.645], [7.365, 9.248, 8.623], [11.09, 4.968, 1.509], [0.351, 1.962, 2.281], [0.672, 0.364, 6.883], [6.201, 3.834, 1.75], [10.28, 9.725, 4.973], [5.884, 1.473, 4.249], [8.642, 11.026, 2.91], [8.9, 2.86, 3.528], [4.905, 6.538, 1.791], [3.166, 9.723, 0.844], [10.982, 9.286, 8.654], [2.627, 4.462, 0.237], [10.819, 3.297, 9.239], [9.203, 7.45, 7.08]]}}, "run_times": ["melt and quench on the learned potential PET-MAD-S 1.6 (with VASP's single points, to correct its pressure), 6 runs (99 to 102 atoms): 4,873 to 7,603 s each on 4 vCPUs (AMD EPYC, Intel Xeon).", "r²SCAN+rVV10 relaxation in VASP, 6 runs (99 to 102 atoms): 535 to 1,393 s each on 16 vCPUs (AMD EPYC, Intel Xeon).", "r²SCAN response to a field in VASP, 4 runs (99 to 102 atoms): 1,566 to 2,298 s each on 16 vCPUs (AMD EPYC, Intel Xeon).", "r²SCAN response to a field in VASP (again, by damped steps, as the Born charges had missed their sum rule), 3 runs (99 to 102 atoms): 2,344 to 3,514 s each on 16 vCPUs (AMD EPYC, Intel Xeon).", "r²SCAN+rVV10 force constants in VASP, 4 runs (99 to 102 atoms): 1,014 to 1,534 s each on 16 vCPUs (AMD EPYC).", "r²SCAN+rVV10 elastic constants in VASP, 5 runs (99 to 102 atoms): 1,198 to 2,104 s each on 16 vCPUs (AMD EPYC, Intel Xeon).", "HSE06 levels in VASP, 4 runs (99 to 102 atoms): 349 to 848 s each on 16 vCPUs (AMD EPYC, Intel Xeon).", "r²SCAN optical spectrum in VASP, 4 runs (99 to 102 atoms): 609 to 1,315 s each on 16 vCPUs (AMD EPYC).", "r²SCAN+rVV10 elastic constants in VASP, with no result: 4,217 s on 16 vCPUs (AMD EPYC)."]}